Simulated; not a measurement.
{"formula": "RbNiScF6", "space_group": "Imma", "property": "electric field gradients and quadrupole couplings", "method": {"name": "r²SCAN+U (U = 2.4 eV on Ni)", "program": "our DFT code", "known_error": "In our tests on 74 crystals, none a known magnet or with a U, 83 quadrupole couplings lay typically 10% from the measured ones, but small ones can be far off, and in four salts with nearly degenerate d orbitals Fe's Mössbauer splittings were mostly 1.6 to 3 times too large."}, "notes": ["The gradients are for atoms at rest. Vzz is the tensor's principal value of largest size. A coupling is the size of eQVzz/h, for the isotope's tabulated quadrupole moment Q (Stone, IAEA, INDC(NDS)-0833, 2021). A site's number counts its element's sites in the structure's order.", "The gradient at Ni is less sure than the known error says. In our repeats of gradients over 0.3 × 10²¹ V/m² that passed our other checks, our DFT code's and VASP's sizes differed by over a quarter at 17 of 48 sites of Ni and 12 of 44 of Ir, against 4% of all others.", "The gradients are those of the magnetic state, whose order, uneven filling of the orbitals or slight distortion can give a site a gradient or an asymmetry that the structure's symmetry forbids. Where it makes a site's atoms differ, the largest is given. An NQR line leaves out the hyperfine field of that order, which would split it.", "The remaining notes are on the crystal's structure and ground state.", "In our tests on five chlorides and bromides, the gap in r²SCAN with a U was up to 1.5 eV too narrow. We have tested no fluoride, whose gap may be several eV too narrow.", "r²SCAN+U can choose the wrong magnetic order, or give one to a crystal that really has none."], "caution": "Some of these results are doubtful; see the notes after them.", "structure": {"cell": {"a": 7.31, "b": 7.589, "c": 10.552}, "sites": [["Rb", "4e", 0, 0.25, 0.5833], ["Ni", "4c", 0.25, 0.25, 0.25], ["Sc", "4a", 0, 0, 0], ["F", "4e", 0, 0.25, 0.317], ["F", "4e", 0, 0.25, 0.9293], ["F", "16j", 0.2004, 0.0593, 0.1212]], "relaxed_in": "r²SCAN+U (U = 2.4 eV on Ni)", "starting_structure": "a calculated one from the Alexandria database"}, "values": {"sites": {"Rb": {"Vzz_1e21_V_per_m2": -2.15, "asymmetry": 0.19, "isotope": "87Rb", "quadrupole_coupling_size_MHz": 6.93, "highest_NQR_line_MHz": 3.49}, "Ni": {"Vzz_1e21_V_per_m2": -3.83, "asymmetry": 0.05, "isotope": "61Ni", "quadrupole_coupling_size_MHz": 15.0, "highest_NQR_line_MHz": 7.51}, "Sc": {"Vzz_1e21_V_per_m2": 2.5, "asymmetry": 0.81, "Vzz_axis": "towards a neighbouring F", "isotope": "45Sc", "quadrupole_coupling_size_MHz": 13.3, "highest_NQR_line_MHz": 2.65}, "F1": {"Vzz_1e21_V_per_m2": 8.71, "asymmetry": 0.51}, "F2": {"Vzz_1e21_V_per_m2": 3.7, "asymmetry": 0.41}, "F3": {"Vzz_1e21_V_per_m2": 5.25, "asymmetry": 0.41}}}, "ground_state": {"method": "r²SCAN+U", "program": "our DFT code", "energy_above_hull_meV_per_atom": 30, "magnetic_order": "antiferromagnetic"}, "notes_on_the_results": {"notes": ["Where the asymmetry is near 1, Vzz's sign and axis say little."]}, "run_times": {"this_property": ["Our DFT code, r²SCAN+U single point with electric field gradients (18 atoms, 5×5×5 k-mesh, spin-polarised): 56 s on 16 vCPUs (Intel Xeon)."]}}